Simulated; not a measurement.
{"formula": "Hf2MnFe3", "space_group": "R-3m", "property": "surface energy and work function", "of": {"face": "(0 0 0 1)", "terminations": ["half a plane of Hf, with Mn at 0.52 Å beneath it as cut", "half a plane of Hf, with 3 Fe at 1.54 Å beneath it as cut"]}, "method": {"name": "r²SCAN on a slab", "program": "dft", "known_error": "In our r²SCAN tests on four faces of Fe and Ni, work functions were 0.25 to 1.0 eV too low, and Fe's mean surface energy matched measurement; other magnets' are untested."}, "notes": ["The slab was started in the crystal's magnetic order, and no other was tried at the face.", "The surface stress is rough: in our test on one face of a metal, it went from 0.8 to 1.9 N/m with the mesh and the thickness.", "The moments are sizes, for each element's outermost atoms, however deep those lie. Each is within a sphere whose radius is about 0.4 of its atom's shortest bond, so a change in that bond at the face changes the value by that alone.", "The cut leaves half of one plane on each side, and a face that ends in a whole plane can have very different values.", "The cut breaks 35.3 Hf–Fe (2.92 to 2.96 Å), 14.1 Mn–Fe (2.51 Å), 9.4 Hf–Hf (3.04 to 3.09 Å) and 7.1 Hf–Mn (2.91 Å) bonds per nm², for the two new faces together.", "The slab's two sides differ, so its energy and stress are their means, and any pair of numbers is in the order of the terminations.", "The slab is bare and stoichiometric. A learned potential (PET-OMat) chose its cut and starting positions, from which r²SCAN relaxed it, with its middle held. A reconstruction may have been missed, and no other thickness was tried.", "The values leave out spin–orbit coupling.", "The remaining notes are on the crystal's structure and ground state.", "r²SCAN puts the magnetic metals Cr, Fe and Co too low in energy beside many of their compounds, so one that has been made can seem unstable, most of all where that element is among its competing phases.", "r²SCAN can give a metal moments that are too large, or that the real one lacks, and can choose the wrong order."], "values": {"mean_surface_energy_J_per_m2": 2.62, "work_function_eV": [4.04, 3.44], "mean_tensile_surface_stress_averaged_over_directions_N_per_m": 1.5, "outer_atoms_move_out_from_slab_middle_A": [{"Hf": -0.14}, {"Hf": -0.19}], "moment_within_spheres_of_topmost_atoms_μB": [{"Hf": 0.5, "Mn": 3.66, "Fe": 2.4}, {"Hf": 0.61, "Mn": 2.81, "Fe": {"least": 2.51, "greatest": 2.86}}], "their_moment_within_spheres_in_the_crystal_μB": [{"Hf": 0.64, "Mn": 2.73, "Fe": 2.37}, {"Hf": 0.64, "Mn": 2.73, "Fe": 2.37}]}, "structure": {"cell": {"a": 4.951, "c": 12.396}, "sites": [["Hf", "6c", 0, 0, 0.3755], ["Mn", "3a", 0, 0, 0], ["Fe", "9d", 0.5, 0, 0.5]], "relaxed_in": "r²SCAN", "starting_structure": "a calculated one from the Alexandria database", "slab": {"atoms": 36, "thickness_A": 12.4, "surface_cell": {"a": 4.95, "b": 8.58, "gamma": 90.0}}}, "ground_state": {"method": "r²SCAN", "program": "dft", "energy_above_hull_meV_per_atom": 14, "magnetic_order": "ferrimagnetic"}, "notes_on_the_results": {"notes": ["Another cut of this face gives 2.45 J/m², as the mean of its two sides."]}, "run_times": {"this_property": ["The learned potential PET-OMat, first guess at the structure, which DFT may not use (6 atoms): 7 s on 4 vCPUs (AMD EPYC).", "The learned potential PET-OMat, screening and relaxations of candidate slabs, 4 runs (at most 96 atoms): from 28 s (1 face) to 2.2 min (12 faces) on 16 vCPUs, summing to 4.1 min.", "r²SCAN relaxation in a fixed cell, 6 runs (spin-polarised, cell with vacuum, 5 steps): from 46 s (18 atoms, 64 k-points) to 6.4 min (36 atoms, 36 k-points) on 16 vCPUs, summing to 20 min.", "r²SCAN single point, 12 runs (spin-polarised): from 37 s (6 atoms, 1,936 k-points) to 6.2 min (36 atoms, 77 k-points, cell with vacuum) on 16 vCPUs, summing to 29 min.", "Together these used 14 vCPU-hours.", "These runs were for 6 cuts of its faces together."]}}